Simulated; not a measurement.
{"formula": "Ca3AgO4", "space_group": "Cmmm", "property": "band gap", "method": {"name": "HSE06, without phonons or spin–orbit coupling", "program": "dft", "known_error": "We have no test on such magnets, and in our tests on 44 magnetic insulators of 3d metals HSE06 missed the measured gap by 0.7 eV on average."}, "notes": ["Whether the gap is direct is judged in the zone of the magnetic cell, which is twice as large as the crystal's primitive cell and folds its bands.", "The remaining notes are on the crystal's structure and ground state.", "r²SCAN can choose the wrong magnetic order, or give one to a crystal that really has none."], "caution": "The crystal's structure or ground state is in some doubt; see the notes after the results.", "structure": {"cell": {"a": 6.83, "b": 9.195, "c": 3.449}, "sites": [["Ag", "2a", 0, 0, 0], ["Ca", "2b", 0.5, 0, 0], ["Ca", "4f", 0.25, 0.25, 0.5], ["O", "4h", 0.2713, 0, 0.5], ["O", "4i", 0, 0.2413, 0]], "relaxed_in": "r²SCAN", "starting_structure": "a calculated one from the Alexandria database"}, "values": {"band_gap_eV": 1.33, "gap_type": "indirect", "least_direct_gap_eV": 1.47, "sizes_of_the_largest_moments_within_atomic_spheres_μB": {"Ag": 0.42, "O": 0.17}}, "ground_state": {"method": "r²SCAN", "program": "dft", "energy_above_hull_meV_per_atom": 68, "band_gap_eV": 0.41, "magnetic_order": "antiferromagnetic"}, "notes_on_the_results": {"notes": ["The remaining notes are on the crystal's structure and ground state.", "Another structure of this formula, one from OQMD in space group Pm-3m, lies 61 meV per atom below the crystal."]}, "run_times": {"this_property": ["HSE06 single point with band energies (16 atoms, 36 k-points, bands at 12 k-points, spin-polarised): 42 s on 16 vCPUs (AMD EPYC)."]}}